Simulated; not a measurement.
{"formula": "BaSr2Al2Sb4", "space_group": "C2/m", "property": "optical response and colour of a metal", "method": {"name": "r²SCAN+rVV10", "program": "dft", "known_error": "In our tests on 21 metals, its reflectance near 633 nm missed the measured one by 4 percentage points in the median, but by 19 to 28 in copper, TiN and AuAl₂, and in an earlier test by 38 in VN."}, "notes": ["The spectrum is that of independent particles, without local fields or spin–orbit coupling. The free electrons' damping isn't calculated, but taken as 0.1 eV. The transitions between bands are smeared by 0.1 eV, and their lifetimes, which would smooth peaks and dips, are left out.", "A reflectance is a flat surface's at normal incidence, and the colour is that of its mirror reflection in daylight. They and ε are means over polarisations. The film is free-standing and has that mean ε, and the sunlight is AM1.5G. The sphere is far smaller than the wavelength, and a value for a range is a mean over photon energy."], "caution": "Some of these results are doubtful; see the notes after them.", "values": {"unscreened_plasma_energy_of_free_electrons_eV": null, "polarisation_of_plasmon_and_onset": "none, as they are those of the mean ε", "lowest_plasmon_eV": null, "interband_onset_eV": null, "reflectance_percent": {"450 nm": 43, "550 nm": 39, "633 nm": 40, "650 nm": 41}, "permittivity_at_633_nm": {"ε1": 11, "ε2": 11}, "interband_ε2": {"0.5 eV": 2.6, "0.75 eV": 2.0, "1 eV": 2.3, "1.25 eV": 6.2, "1.5 eV": 9.0, "2 eV": 10, "3 eV": 15, "5 eV": 9.4}, "colour_CIELAB": {"L*": 69, "a*": 3, "b*": -4, "C*": 5}, "sunlight_absorbed_by_an_opaque_piece_percent": 61, "daylight_through_a_10_nm_film_percent": 37, "width_of_hyperbolic_range_eV": 0.0, "absorption_of_a_small_sphere_in_water_um2_per_um3": {"400 to 700 nm": 9.0, "700 to 1350 nm": 1.8}, "mean_interband_ε2_from_800_to_2500_nm": 4.3}, "structure": {"cell": {"a": 17.172, "b": 4.462, "c": 8.196, "beta": 110.37}, "sites": [["Ba", "2a", 0, 0, 0], ["Sr", "4i", 0.1249, 0, 0.5426], ["Al", "4i", 0.3268, 0, 0.0186], ["Sb", "4i", 0.2176, 0, 0.2017], ["Sb", "4i", 0.4711, 0, 0.2857]], "relaxed_in": "r²SCAN+rVV10", "starting_structure": "a calculated one from the Alexandria database"}, "ground_state": {"method": "r²SCAN+rVV10", "program": "dft", "energy_above_hull_meV_per_atom": 82, "magnetic_order": "none"}, "notes_on_the_results": {"notes": ["In this method it is a semimetal, whose few free carriers depend on how the Fermi level is smeared. Their plasma energy comes out about 0.8 eV (1.0 along b, 0.8 at 42° from c and 0.4 at 22° from a), which is too rough to count as a value, and the plasmon gets none either.", "Up to 8 eV, the mean ε₂ of the transitions between bands has local peaks of 12 at 1.8 eV and 15 at 2.9 eV. It is already over 1 at 0.3 eV, the lowest energy that is looked at, so no onset is given.", "At 633 nm, by axis, ε is 5.9 + 19i at 34° from c, 13 + 7.8i at 14° from a and 14 + 5.1i along b. Depending on the polarisation, the reflectance runs from 35 to 49%, a contrast of 14 points.", "The absorption of a small sphere of it in water has no strong, clear peak between 0.5 and 5 eV, but rises to 57 μm² per μm³ by 5 eV. The sphere's plasmon needs ε₁ near −3.5 and a small ε₂.", "From 3.74 eV to 4.65 eV, ε₁ is negative for one polarisation and positive for another. But to count as hyperbolic it has to be larger in size than ε₂ in both, and no such range is 0.05 eV wide. Within that stretch it comes nearest at 4.31 eV, where ε is −2.4 + 11i at 38° from c and 3.1 + 14i at 18° from a.", "The remaining notes are on the crystal's structure and ground state.", "The ground state's bands, in r²SCAN+rVV10, touch or overlap only slightly, and that functional can close a real gap."]}, "run_times": {"this_property": ["r²SCAN+rVV10 single point with independent-particle optics (9 atoms, 192 k-points, 96-point k-mesh for the optics, 143 bands, k·p interpolation between the k-points): 38 s on 16 vCPUs (AMD EPYC)."]}}